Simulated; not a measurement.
{"formula": "Co2TiGa", "space_group": "Fm-3m", "property": "plasma frequency and Fermi velocity", "method": {"name": "r²SCAN", "program": "The DFT code and BoltzTraP2 26.3.1", "known_error": "In our tests on 28 metals, its plasma frequencies missed the measured ones by 13% in the median and were mostly too high, most of all in the magnets Fe and FeSn, at 1.7 and 2.6 times the measured."}, "notes": ["BoltzTraP2 interpolated the bands from 486 irreducible k-points. The sums over the Fermi surface are at 300 K, without spin–orbit coupling, averaged over magnetic domains. The plasma frequency is Drude's, unscreened. All electrons are taken to have one mean free path λ, which isn't calculated. Correlations that make electrons heavier are left out.", "These are the figures of the magnetic order that is given, and can change much with that order.", "The remaining notes are on the crystal's structure and ground state.", "r²SCAN can give a metal moments that are too large, or that the real one lacks, and can choose the wrong order."], "caution": "The crystal's structure or ground state is in some doubt; see the notes after the results.", "values": {"plasma_frequency_eV": 3.79, "rms_fermi_velocity_1e5_m_per_s": 5.18, "resistivity_times_mean_free_path_1e-16_ohm_m2": 18.1}, "structure": {"cell": {"a": 5.817}, "sites": [["Co", "8c", 0.25, 0.25, 0.25], ["Ti", "4a", 0, 0, 0], ["Ga", "4b", 0.5, 0.5, 0.5]], "relaxed_in": "r²SCAN", "starting_structure": "a measured one from the Crystallography Open Database"}, "ground_state": {"method": "r²SCAN", "program": "dft", "energy_above_hull_meV_per_atom": 0, "magnetic_order": "antiferromagnetic"}, "notes_on_the_results": {"notes": ["The remaining notes are on the crystal's structure and ground state.", "In its magnetic order, a distortion strains the crystal by up to 2.5%, which is averaged out in the structure that is given."]}, "run_times": {"this_property": ["r²SCAN single point with band energies, 5 runs (8 atoms, 864 k-points, spin-polarised): from 44 s (bands at 189 k-points) to 73 s (bands at 486 k-points) on 16 vCPUs, summing to 4.5 min.", "BoltzTraP2, band interpolation and Boltzmann transport, 3 runs (8 atoms, 8 bands): from 3 s (84 irreducible k-points) to 4 s (486 irreducible k-points) on 4 vCPUs (AMD EPYC), summing to 10 s.", "Together these used 73 vCPU-minutes."]}}